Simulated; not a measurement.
{"material": "amorphous Al₂O₃", "defect": "Cd in place of Al", "method": "These results are calculated by density functional theory, in the hybrid HSE06 unless a key names another functional. The film is modelled by 6 periodic cells, with no surface, which were chosen from 8 for a low energy and a wide gap. First the learned potential PET-MAD-S 1.6 quenched them from the melt at about 60 K/ps, with springs to keep hot anions from pairing. r²SCAN then aged each by keeping whichever of over 100 local disturbances lowered it, and r²SCAN+rVV10 relaxed it to zero stress. Plain r²SCAN then relaxed its atoms once more. Each site is a random Al atom of a cell. The film only relaxes about the defect, and isn't melted or annealed with it, so an impurity that was there during growth may be bonded otherwise. Our plane-wave PAW DFT code relaxed each charge at fixed volume and spin, first in r²SCAN (500 eV) from distorted starts and from the neighbouring charges' structures, and then in HSE06 (450 eV) from the best of those, at the k-point (¼, ¼, ¼), with Γ too for the band edges. Spin–orbit coupling and zero-point motion are left out. Charged cells have Kumagai and Oba's correction, and vertical levels that of Gake et al., both in our own code, with the film's dielectric constants from perturbation theory in r²SCAN, at Γ in one to three of its cells.", "known_error": "In our tests, mostly on vacancies, H and main-group guests in oxides and nitrides, a site's thermodynamic level in HSE06 moved by 0.05 eV in VASP at the same structures (root mean square), by 0.2 in a cell four times as large, and by 0.2 with 60% more starts, which moved a mean of six sites by 0.1. Most hardly moved, and a few by 1 eV or more. Those starts moved HSE06's vertical levels by 0.4 eV, and formation energies in both HSE06 and r²SCAN by 0.2, apart from two sites in Si₃N₄. Where we compared them, HSE06's gaps of such cells lay from about 1.5 eV under measured ones (SiO₂ and AlN) to about 1 over (Nb₂O₅), so whether a level near an edge is in a real film's gap isn't settled.", "check_against_measurements": "In HSE06, eleven vertical levels in amorphous oxides were 0.9 eV from measured absorption, photoemission and detrapping energies (root mean square), which misses our bar of 0.6, though an absorption also has the attraction that these leave out. The error in a change was 1.2 eV, against 2.1 for predicting none. HSE06's thermodynamic levels in two silicate glasses failed against redox potentials in melts: under 80% of pairs were in order, and changes were worse than predicting none. A melt compensates each charge and these cells don't, and the errors follow the defect's charge, by about 1 eV for each unit.", "definitions": "A level is the Fermi level at which two relaxed charges are equal in energy, whatever barrier lies between them. A vertical level keeps the atoms of its first charge, and has no attraction between electron and hole. Each method's edges are its own highest filled and lowest empty levels of the same cell with nothing added. They can be tail states, and they and the film's own traps can lie on the miscoordinated atoms that a fast quench leaves. U is the level at which a charge gains an electron less that at which it loses one. It is given only at sites where every carrier is on or beside the defect, and the spin on the Cd changes in both steps with no bond between anions made or broken, so its mean needn't be the difference of the mean levels. A carrier counts as spread if under about half of it lies in a sphere of 15 atoms' volume. So small a cell can't hold a shallow, hydrogen-like state. A state with no unpaired electron is spin-restricted. Each method has its own state of each charge, which is the lowest that it found, except that one with a spread carrier has to be 0.7 eV lower to count, and one with a carrier trapped elsewhere 0.5 eV. Charges that weren't tried can be lower, as the film itself can trap further carriers. A bond is any contact within 0.45 Å of the covalent radii's sum that no third atom bridges at over 80°. Formation energies have the Fermi level at the method's own valence edge, and exchange atoms with hcp Cd and fcc Al. They leave out what the glass itself gained, where undoing the defect shows a gain. If the Cd held all the change, its formal valence would be the charge plus 3. An atom's spin or share is that in its Voronoi cell.", "charges_tried": ["0", "−1"], "site": "3 of 6", "place_angstrom": [7.13, 4.72, 5.48], "bonds_of_the_Al_that_was_there_in_r2scan": "O at 1.71, O at 1.75, O at 1.79, O at 1.79 Å", "the_host_cells_atoms_by_number_of_bonds_in_r2scan": {"Al": {"4": 24, "5": 19, "6": 1}, "O": {"2": 4, "3": 59, "4": 3}}, "structure_before_relaxing_made_from_the_r2scan_host": {"lattice_angstrom": [[10.36, -0.039, 0.271], [-0.034, 10.699, -0.003], [0.277, 0.0, 10.578]], "positions_angstrom": {"Al1": [6.64, 3.49, 2.89], "Al2": [4.87, 0.6, 7.61], "Al3": [2.27, 4.06, 1.76], "Al4": [3.29, 3.56, 9.6], "Al5": [0.26, 8.84, 6.88], "Al6": [3.86, 2.22, 3.16], "Al7": [3.17, 7.87, 3.93], "Al8": [5.97, -0.2, 2.23], "Al9": [10.06, 8.43, 10.14], "Al10": [8.07, 2.17, 9.55], "Al11": [4.71, -0.04, 4.65], "Al12": [8.14, 10.13, 8.16], "Al13": [0.46, 6.26, 5.13], "Al14": [3.46, 5.35, 4.43], "Al15": [5.37, 5.02, 0.51], "Al16": [1.55, 4.8, 7.58], "Al17": [10.1, 0.79, 10.67], "Al18": [1.89, 7.46, 0.78], "Al19": [8.29, 7.27, 4.02], "Al20": [7.85, 9.95, 4.78], "Al21": [5.95, 6.98, 3.01], "Al22": [2.87, 0.37, 9.79], "Al23": [0.23, 5.87, 2.11], "Al24": [1.54, 1.74, 7.71], "Al25": [4.91, 2.13, 0.48], "Al26": [2.73, 7.64, 8.69], "Al27": [7.89, 6.03, 0.9], "Al28": [6.01, 8.45, 6.64], "Al29": [8.56, 1.35, 2.71], "Al30": [9.77, 3.57, 4.16], "Al31": [2.48, 9.98, 6.29], "Al32": [5.62, 10.11, 9.77], "Al33": [0.95, 1.42, 2.79], "Al34": [4.57, 7.96, 0.97], "Al35": [2.71, 10.08, 2.18], "Al36": [9.54, 3.67, 7.27], "Al37": [4.51, 5.61, 7.4], "Al38": [10.14, 9.27, 2.44], "Al39": [4.81, 3.06, 5.75], "Al40": [7.15, 7.49, 9.43], "Al41": [9.93, 0.85, 5.75], "Al42": [10.46, 4.06, 10.46], "Al43": [6.22, 3.58, 8.28], "O44": [9.73, 6.1, 3.99], "O45": [8.01, 3.18, 8.09], "O46": [0.76, 10.31, 5.93], "O47": [9.71, 9.16, 8.56], "O48": [5.12, 10.07, 6.33], "O49": [7.03, 6.0, 4.34], "O50": [5.39, 2.39, 2.24], "O51": [5.5, 8.72, 2.36], "O52": [8.98, 8.91, 3.73], "O53": [2.1, 6.56, 4.51], "O54": [1.24, 0.91, 9.28], "O55": [1.8, 3.81, 10.6], "O56": [6.08, 3.57, 4.6], "O57": [1.96, 5.85, 1.54], "O58": [8.75, 4.0, 5.64], "O59": [3.99, 3.88, 0.65], "O60": [2.33, 10.07, 0.54], "O61": [8.89, 0.64, 4.27], "O62": [9.52, 5.29, 1.0], "O63": [4.83, 7.33, 7.3], "O64": [8.72, 0.54, 9.47], "O65": [9.81, 9.76, 0.74], "O66": [3.24, 9.4, 4.8], "O67": [7.5, 0.5, 1.72], "O68": [6.82, 5.84, 10.0], "O69": [4.52, 6.76, 4.11], "O70": [0.61, 4.18, 2.72], "O71": [6.48, 0.24, 8.48], "O72": [6.27, 4.9, 6.99], "O73": [6.35, -0.06, 4.04], "O74": [3.4, 4.04, 3.31], "O75": [10.36, 2.04, 7.15], "O76": [5.26, 6.37, 12.15], "O77": [8.5, 10.51, 6.46], "O78": [2.94, 0.8, 7.09], "O79": [3.82, 1.87, 9.85], "O80": [7.62, 7.09, 2.31], "O81": [2.41, 2.12, 2.14], "O82": [4.13, 1.72, 4.85], "O83": [1.13, 10.33, 2.92], "O84": [2.72, 6.01, 7.96], "O85": [10.08, 7.45, 6.29], "O86": [6.79, 4.61, 1.56], "O87": [3.88, 4.59, 5.97], "O88": [6.04, 8.53, 10.32], "O89": [5.19, 0.34, 0.63], "O90": [4.09, 0.24, 2.92], "O91": [7.08, 8.35, 5.21], "O92": [0.41, 2.14, 4.32], "O93": [2.04, 8.68, 7.39], "O94": [2.98, 8.29, 2.2], "O95": [10.09, 1.34, 1.84], "O96": [8.33, 3.04, 3.17], "O97": [6.45, 2.78, 9.97], "O98": [4.09, 10.17, 8.88], "O99": [7.21, 8.49, 7.98], "O100": [10.36, 4.52, 8.72], "O101": [8.67, 7.4, 10.3], "O102": [3.35, 7.56, -0.3], "O103": [0.7, 4.76, 6.04], "O104": [5.34, 2.32, 7.24], "O105": [2.33, 3.29, 8.04], "O106": [1.25, 7.65, 9.76], "O107": [4.68, 4.48, 8.83], "O108": [9.48, 2.62, 10.47], "O109": [10.73, 7.66, 2.03], "Cd110": [7.13, 4.72, 5.48]}}, "gap_in_hse06_ev": 5.53, "gap_in_r2scan_ev": 4.41, "levels": [{"charges": "0/−1", "above_valence_edge_in_hse06_ev": 1.65, "below_conduction_edge_in_hse06_ev": 3.87, "above_valence_edge_in_r2scan_ev": 0.87, "notes_on_hse06": ["Here a carrier lies mainly on the film's atoms beyond the defect's first neighbours at charge 0, in a trap that the film has anyway or that the defect made."]}], "states_in_hse06": [{"charge": "0", "unpaired_electrons": 1, "carriers": "some trapped elsewhere in the film", "lowest_of_the_charges_tried_at_fermi_levels": "below 1.65 eV", "formation_energy_in_r2scan_ev": 6.9, "bonds_of_the_added_Cd": "O at 2.04, O at 2.13, O at 2.13, O at 2.20 Å", "atoms_with_most_spin": [{"atom": "O80", "spin": 0.57, "from_the_added_atom_angstrom": 4.0, "bonds": "Al at 1.84, Al at 1.88, Al at 2.01 Å"}, {"atom": "O49", "spin": 0.38, "from_the_added_atom_angstrom": 2.1, "bonds": "Al at 1.79, Al at 1.83, Cd at 2.13 Å"}], "unpaired_electrons_tried_in_either_method": [1], "starts": {"HSE06": 3, "r²SCAN": 9}, "largest_force_ev_per_angstrom": 0.011, "relaxed_positions_of_atoms_that_moved_over_0.15_angstrom": {"Al10": [7.99, 2.04, 9.59], "Al14": [3.11, 5.33, 4.66], "Al16": [1.7, 4.74, 7.43], "Al21": [5.73, 6.96, 2.95], "Al27": [7.85, 5.92, 0.79], "Al30": [9.87, 3.45, 4.19], "Al36": [9.5, 3.4, 7.4], "O45": [7.94, 3.02, 8.09], "O46": [0.73, 10.14, 5.86], "O49": [6.96, 6.06, 3.88], "O53": [1.95, 6.79, 4.32], "O58": [9.31, 4.03, 5.77], "O72": [6.27, 5.03, 7.36], "O74": [3.29, 4.08, 3.43], "O75": [10.42, 1.89, 7.15], "O85": [10.07, 7.24, 6.44], "O87": [4.01, 4.65, 6.07], "O100": [10.45, 4.43, 8.53], "O103": [1.45, 4.91, 5.71], "O107": [4.68, 4.53, 9.06], "Cd110": [7.4, 4.98, 5.66]}}, {"charge": "−1", "unpaired_electrons": 0, "lowest_of_the_charges_tried_at_fermi_levels": "above 1.65 eV", "formation_energy_in_r2scan_ev": 7.77, "correction_included_in_hse06_ev": 0.04, "bonds_of_the_added_Cd": "O at 2.04, O at 2.04, O at 2.16, O at 2.26 Å", "unpaired_electrons_tried_in_either_method": [0], "starts": {"HSE06": 1, "r²SCAN": 9}, "largest_force_ev_per_angstrom": 0.012, "relaxed_positions_of_atoms_that_moved_over_0.15_angstrom": {"Al1": [6.66, 3.62, 3.0], "Al10": [7.96, 2.03, 9.57], "Al14": [3.15, 5.35, 4.65], "Al16": [1.67, 4.75, 7.42], "Al19": [8.25, 7.23, 3.75], "Al36": [9.48, 3.39, 7.39], "Al37": [4.54, 5.64, 7.56], "O45": [7.92, 3.03, 8.09], "O46": [0.75, 10.15, 5.84], "O49": [6.97, 6.01, 4.01], "O53": [1.98, 6.8, 4.3], "O58": [9.3, 4.03, 5.77], "O63": [4.72, 7.42, 7.43], "O72": [6.27, 5.1, 7.45], "O74": [3.3, 4.08, 3.43], "O75": [10.4, 1.87, 7.14], "O80": [7.56, 7.19, 2.09], "O85": [10.11, 7.23, 6.43], "O87": [4.03, 4.67, 6.08], "O100": [10.43, 4.43, 8.52], "O103": [1.46, 4.91, 5.7], "O107": [4.63, 4.51, 9.05], "Cd110": [7.39, 5.03, 5.75]}}]}